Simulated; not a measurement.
{"formula": "Sr3Fe2TcO9", "space_group": "C2/m", "property": "Bader charges", "method": {"name": "r²SCAN+U (U = 2.5 eV on Fe), with Bader's analysis of the density", "program": "our DFT code", "known_error": "In our tests on over 100 crystals, our DFT code's and VASP's mean charges of an element differed by 0.01 e in the median, and by about 0.3 e at most, in perchlorates, where our DFT code's match a calculation with all the electrons."}, "notes": ["Sites are numbered by element in the order of the structure's list, and are given only where an element's atoms differ by 0.05 e or more.", "A Bader charge is not an oxidation state: in a salt it's usually smaller, and in an alloy it also counts how the atoms share the space.", "Our own script averages the atoms' charges, and gives any maximum of the density on a bond between two like atoms of a non-metal or metalloid to those atoms.", "Electrons between the atoms, as in an electride, count as an atom's unless the density has a maximum there.", "The remaining notes are on the crystal's structure and ground state.", "r²SCAN+U can choose the wrong magnetic order, or give one to a crystal that really has none."], "caution": "The crystal's structure or ground state is in some doubt; see the notes after the results.", "values": {"mean_charges_e": {"Sr": 1.63, "Fe": 1.9, "Tc": 2.53, "O": -1.25}, "charges_of_unlike_sites_e": {"O1": -1.35, "O2": -1.34, "O3": -1.34, "O4": -1.18, "O5": -1.18, "O6": -1.2, "O7": -1.19, "O8": -1.21}, "mean_basin_volumes_Å3": {"Sr": 15.6, "Fe": 7.3, "Tc": 8.7, "O": 12.4}}, "structure": {"cell": {"a": 17.513, "b": 7.918, "c": 5.533, "beta": 108.3}, "sites": [["Sr", "4g", 0, 0.2354, 0], ["Sr", "8j", 0.16, 0.2423, 0.6577], ["Fe", "2c", 0, 0, 0.5], ["Fe", "2d", 0, 0.5, 0.5], ["Fe", "4i", 0.1641, 0, 0.1629], ["Tc", "4i", 0.3322, 0, 0.8342], ["O", "4h", 0, 0.2556, 0.5], ["O", "4i", 0.0777, 0, 0.3048], ["O", "4i", 0.0939, 0, 0.8213], ["O", "4i", 0.2431, 0, 0.5339], ["O", "4i", 0.2651, 0, 0.0439], ["O", "4i", 0.4021, 0, 0.6287], ["O", "4i", 0.4245, 0, 0.1296], ["O", "8j", 0.1695, 0.2578, 0.1693]], "relaxed_in": "r²SCAN+U (U = 2.5 eV on Fe)", "starting_structure": "a guess, made by putting other elements into another crystal's structure, and relaxing or resizing it with learned potentials"}, "ground_state": {"method": "r²SCAN+U", "program": "our DFT code", "energy_above_hull_meV_per_atom": 0, "magnetic_order": "ferrimagnetic"}, "notes_on_the_results": {"notes": ["The remaining notes are on the crystal's structure and ground state.", "The crystal comes out as a metal with its U, which suits insulators: a U favours moments, and an order of charges or orbitals that would open a gap can be missed."]}, "run_times": {"this_property": ["Our DFT code, r²SCAN+U single point with Bader charges (30 atoms, 243 k-points, spin-polarised): 3.3 min on 16 vCPUs (Intel Xeon)."]}}